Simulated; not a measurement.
{"formula": "Ba3InSb3", "space_group": "Cmce", "property": "band gap", "method": {"name": "HSE06, without phonons or spin–orbit coupling, but for the values that name the coupling", "program": "dft", "known_error": "In our tests on 27 semiconductors to which it gave under 1 eV, HSE06 missed the measured gap by 0.2 eV on average."}, "notes": ["The change that spin–orbit coupling makes to the gap is from HSE06 made self-consistent with it.", "In our tests on 16 gaps under 4 eV, HSE06 with the coupling was 0.2 eV narrower than measured on average, and it can be 1 eV narrower in an ionic crystal.", "The remaining notes are on the crystal's structure and ground state.", "The ground state's band edges weren't searched for again with spin–orbit coupling, so its gap with that may be too wide. The ground state's two gaps alone don't show whether spin–orbit coupling has inverted the bands."], "structure": {"cell": {"a": 21.546, "b": 7.298, "c": 14.285}, "sites": [["Ba", "8f", 0, 0.1905, 0.1455], ["Ba", "16g", 0.1753, 0.1972, 0.8707], ["In", "8d", 0.4127, 0, 0], ["Sb", "8f", 0, 0.2144, 0.3924], ["Sb", "16g", 0.1615, 0.2138, 0.6239]], "relaxed_in": "r²SCAN+rVV10", "starting_structure": "a calculated one from the Alexandria database"}, "values": {"band_gap_eV": 0.7, "gap_type": "direct", "valence_top_at": "Γ", "conduction_bottom_at": "Γ", "least_direct_gap_eV": 0.7, "band_gap_with_spin_orbit_eV": 0.51, "least_direct_gap_with_spin_orbit_eV": 0.51}, "ground_state": {"method": "r²SCAN+rVV10", "program": "dft", "energy_above_hull_meV_per_atom": 0, "band_gap_eV": 0.45, "band_gap_with_spin_orbit_eV": 0.29, "magnetic_order": "none"}, "run_times": {"this_property": ["HSE06 single point with band energies, 2 runs (28 atoms, bands at 4 k-points): 34 s (6 k-points) and 48 s (10 k-points) on 32 vCPUs (AMD EPYC).", "HSE06+SOC single point (28 atoms, 10 k-points): 3.7 min on 32 vCPUs (AMD EPYC).", "HSE06+SOC single point with band energies (28 atoms, 10 k-points, bands at 5 k-points): 12 min on 32 vCPUs (AMD EPYC).", "Together these used 8.9 vCPU-hours."]}}